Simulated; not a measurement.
{"formula": "HgGa2S4", "space_group": "I-4", "property": "the gap, split-off energies, and Rashba and valley splittings of an insulator", "method": {"name": "a study of the band edges with spin–orbit coupling, starting from the crystal as relaxed in r²SCAN", "program": "dft", "settings": {"functional": "r2SCAN"}, "run_in": "r²SCAN with spin–orbit coupling", "as_run": ["The DFT code calculated the crystal again in r²SCAN with spin–orbit coupling, self-consistently and with no atom moved."], "in_general": "The DFT code finds the band edges self-consistently with spin–orbit coupling, on the ground state's structure. A Rashba or other linear coefficient is half the slope at which the spins' branches part, from where time reversal joins them. In r²SCAN, split-off energies lie typically 5% under the measurements in Carrier and Wei (arXiv:cond-mat/0403409). One giant Rashba splitting matches Sakano's photoemission (arXiv:1205.3005). The gaps are too narrow. The DFT code gives the levels and spins. Our own scripts take their differences and slopes, and take the crystal field out of a split-off energy by Hopfield's model."}, "notes": ["The DFT code calculated the crystal again in r²SCAN with spin–orbit coupling, self-consistently and with no atom moved."], "values": {"band_gap_with_spin–orbit_coupling_in_r²SCAN_in_eV": 2.04, "split-off_energy_of_the_valence_edge_in_r²SCAN_in_eV": 0.06, "spin_splitting_at_the_valence_edge_in_r²SCAN_in_meV": 0, "linear_coefficient_of_the_valence_edge's_spin_splitting_in_r²SCAN_in_eV_Å": 0.14, "share_of_Rashba's_pattern_in_the_valence_edge's_spins_in_r²SCAN_in_%": 0, "share_of_the_valence_edge's_spins_on_one_axis_in_r²SCAN_in_%": null, "overall_share_of_the_valence_edge's_spins_on_one_axis_in_r²SCAN_in_%": null, "split-off_energy_of_the_conduction_edge_in_r²SCAN_in_eV": null, "spin_splitting_at_the_conduction_edge_in_r²SCAN_in_meV": 0, "linear_coefficient_of_the_conduction_edge's_spin_splitting_in_r²SCAN_in_eV_Å": 0.05, "share_of_Rashba's_pattern_in_the_conduction_edge's_spins_in_r²SCAN_in_%": 0, "share_of_the_conduction_edge's_spins_on_one_axis_in_r²SCAN_in_%": 50, "overall_share_of_the_conduction_edge's_spins_on_one_axis_in_r²SCAN_in_%": 50, "valley_splitting_of_the_valence_edge_in_r²SCAN_in_meV": 0}, "structure": {"cell": {"a": 5.588, "c": 10.26}, "sites": [["Hg", "2a", 0, 0, 0], ["Ga", "2b", 0, 0, 0.5], ["Ga", "2c", 0, 0.5, 0.25], ["S", "8g", 0.2306, 0.2269, 0.6365]], "relaxed_in": "r²SCAN", "starting_structure": "a measured one from the Crystallography Open Database"}, "notes_on_the_results": {"notes": ["Band gap with the coupling: 2.04 eV, direct, at Γ, against 2.05 eV without it.", "Without the coupling, the valence edge at Γ has three levels within 59 meV. With it, the second pair of levels there lies 20 meV lower than the first, and the third 92 meV lower. That fits one threefold level which the crystal field has split, with a split-off energy of 60 meV, though the levels' orbitals weren't examined.", "Without the coupling, the conduction edge isn't a threefold level that lies clear of the other bands, so it gets no split-off energy.", "Spins at the valence edge: the band's two branches lie within 1 meV of each other. Near Γ they part by 2αk, with a linear coefficient α of 0.14 eV Å across [0 0 1] and next to nothing along it. The two branches carry next to no spin.", "Spins at the conduction edge: the band's two branches lie within 1 meV of each other. Near Γ they part by 2αk, with a linear coefficient α of 0.05 eV Å across [0 0 1] and next to nothing along it. The spins turn the opposite way to k as k goes round the point, in Dresselhaus's pattern. Their component along any one axis makes up at most 50% of their squared length, with each direction of k weighted by its splitting squared. By the same measure, Rashba's pattern makes up 0%."]}, "run_times": {"this_calculation": ["r²SCAN+SOC single point with band energies (7 atoms, 4×4×4 k-mesh, with a search for the band edges over many further k-points): 18 s on 16 vCPUs (AMD EPYC)."]}}